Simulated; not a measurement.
{"formula": "Yb5Rh4Ge10", "space_group": "P4/mbm", "property": "relaxed structure and formation energy", "method": {"name": "r²SCAN", "program": "our DFT code", "known_error": "On alloys and other crystals with few anions or none in our tests, it missed measured formation enthalpies by 0.05 eV per atom and volumes by 1.5% on average. Its competing phases and elements may have used any of our builds. Put on one zero, their energies agreed within 0.13 meV per atom in nine of ten, but about one magnetic run in fifty ended in another state."}, "notes": ["A learned potential took the relaxation's first steps, and DFT finished it. No distortion of lower symmetry was looked for, except any that an order of spins or orbitals brings, so the crystal may be unstable against one.", "The values with spin–orbit coupling rest on a further run, with no atom moved and the spins started along c. All the others leave it out. In our tests on six compounds, our DFT code and VASP differed by 0.01 eV per atom on average in the coupling's effect on the formation energy.", "The hull is built from a list of measured and predicted phases of these elements, in the same method. Most of those were relaxed by a learned potential and then loosely by DFT, which in a few left the potential's cell as it was.", "In our tests the cohesive energies of 22 transition metals missed by 0.4 eV per atom on average, and a compound carries its elements' errors in proportion.", "The states at the Fermi level are averaged over about 0.1 eV.", "A label such as Yb1 counts that element's sites, in the structure's order.", "The formation energy is relative to fcc Yb, fcc Rh and diamond Ge.", "Our list of phases has no other structure of this formula, so none was compared.", "r²SCAN binds trivalent Yb too weakly, by about 0.6 eV for each Yb atom beyond its usual error, and divalent YbCl₂ by 0.4, in our tests against measurement. It also puts Yb's filled 4f levels too high, which narrows the gap of a compound of divalent Yb or closes it."], "caution": "Some of these results are doubtful; see the notes after them.", "structure": {"cell": {"a": 12.938, "c": 4.302}, "sites": [["Yb", "2a", 0, 0, 0], ["Yb", "4h", 0.1137, 0.6137, 0.5], ["Yb", "4h", 0.3256, 0.8256, 0.5], ["Rh", "8i", 0.0207, 0.2452, 0], ["Ge", "4g", 0.4327, 0.9327, 0], ["Ge", "8i", 0.1625, 0.8, 0], ["Ge", "8j", 0.0035, 0.1578, 0.5]], "relaxed_in": "r²SCAN", "before_relaxation": {"source": "a calculated one from the Materials Project", "space_group": "P4/mbm", "cell": {"a": 13.021, "c": 4.371}, "sites": [["Yb", "2a", 0, 0, 0], ["Yb", "4h", 0.1117, 0.6117, 0.5], ["Yb", "4h", 0.3248, 0.8248, 0.5], ["Rh", "8i", 0.0262, 0.2471, 0], ["Ge", "4g", 0.4345, 0.9345, 0], ["Ge", "8i", 0.1565, 0.7994, 0], ["Ge", "8j", 0.0027, 0.1561, 0.5]]}}, "values": {"formation_energy_eV_per_atom": -0.749, "energy_above_hull_meV_per_atom": 6, "cohesive_energy_eV_per_atom": 4.47, "band_gap_eV": 0.0, "states_at_fermi_level_per_eV_per_atom": 1.13, "unenhanced_sommerfeld_coefficient_mJ_per_K2_per_mol_of_atoms": 2.67, "density_g_per_cm3": 9.24, "volume_Å3_per_atom": 18.95, "magnetic_order": "antiferromagnetic", "kind_of_order_is_decided_in_this_method": false, "net_moment_μB_per_formula_unit": 0.0, "formation_energy_with_spin_orbit_eV_per_atom": -0.764, "band_gap_with_spin_orbit_eV": 0.0, "states_at_fermi_level_with_spin_orbit_per_eV_per_atom": 1.7, "dimensions_of_bonding": 3, "is_polar": false, "nearest_neighbours_Å": {"Rh–Ge": 2.44, "Ge–Ge": 2.46, "Yb–Ge": 2.91}, "neighbours": {"Yb1": "12 Ge (8 at 2.97 and 4 at 3.33 Å) and 4 Rh at 3.18 Å", "Yb2": "10 Ge (4 at 3.24, 4 at 3.29 and 2 at 3.32 Å) and 4 Rh at 3.31 Å", "Yb3": "8 Ge (2 at 2.91, 4 at 3.03 and 2 at 3.10 Å) and 4 Rh at 3.11 Å", "Rh": "5 Ge (3 at 2.44, 1 at 2.50 and 1 at 2.55 Å) and 5 Yb (2 at 3.11, 1 at 3.18 and 2 at 3.31 Å)", "Ge1": "1 Ge at 2.46 Å, 2 Rh at 2.50 Å and 6 Yb (2 at 2.91 and 4 at 3.24 Å)", "Ge2": "2 Rh at 2.44 and 2.55 Å, 1 Ge at 2.52 Å and 5 Yb (2 at 3.03, 2 at 3.29 and 1 at 3.33 Å) [4 more Ge at 3.09 to 3.33 Å]", "Ge3": "2 Rh at 2.44 Å (124° apart), 6 Ge (2 at 2.89, 2 at 3.09 and 2 at 3.33 Å) and 4 Yb (2 at 2.97, 1 at 3.10 and 1 at 3.32 Å)"}, "shortest_distances_of_other_pairs_Å": {"Yb–Yb": 3.81}, "lowest_mixture_of_other_formulas": [{"formula": "YbRh2Ge2", "space_group": "I4/mmm", "share_of_atoms": 0.526, "formation_energy_eV_per_atom": -0.907, "structure_is_from": "the Materials Project"}, {"formula": "Yb3Ge5", "space_group": "P-62m", "share_of_atoms": 0.421, "formation_energy_eV_per_atom": -0.66, "structure_is_from": "the Materials Project"}, {"formula": "Ge", "share_of_atoms": 0.053}], "energy_above_that_mixture_meV_per_atom": 6}, "notes_on_the_results": {"notes": ["The relaxed crystal is itself among the listed phases, one from the Materials Project, and the Materials Project or the COD lists a sample in its space group.", "The magnetic order is undecided, since the lowest states are too close to rank with confidence. DFT often gives a metal weak moments that the real one lacks, so this one's may not be real.", "Spin–orbit coupling's change in the states at the Fermi level is so large that it may come from a sharp peak in the density of states, and is then unreliable.", "Spin–orbit coupling takes its largest spin moment from 0.34 to 0.20 μB."]}, "run_times": {"relaxation_and_ground_state": ["The learned potential PET-MAD, first guess at the structure, which DFT may not use (38 atoms): 11 s on 4 vCPUs (Intel Xeon).", "Our DFT code, r²SCAN single point (38 atoms, 12 k-points, spin-polarised): 2.2 min on 4 vCPUs (Intel Xeon).", "Our DFT code, r²SCAN single point, 13 runs: from 42 s (38 atoms, 48 k-points, spin-polarised, light settings) to 5.3 min (38 atoms, 126 k-points, spin-polarised) on 16 vCPUs, summing to 27 min.", "Our DFT code, r²SCAN relaxation (38 atoms, 81 k-points, spin-polarised, 7 steps): 6.3 min on 16 vCPUs (Intel Xeon).", "Our DFT code, r²SCAN single point with band energies (38 atoms, 126 k-points, bands at 81 k-points, spin-polarised): 11 min on 16 vCPUs (Intel Xeon).", "Our DFT code, r²SCAN single point with density of states (38 atoms, 32 k-points, 256-point k-mesh for the density of states, spin-polarised): 3.6 min on 16 vCPUs (Intel Xeon).", "Our DFT code, r²SCAN+SOC single point with density of states (38 atoms, 32 k-points, 256-point k-mesh for the density of states): 17 min on 16 vCPUs (Intel Xeon).", "Together these used 17 vCPU-hours."]}}